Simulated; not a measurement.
{"formula": "AgAu4Zn15", "space_group": "P4/mmm", "property": "Bader charges", "method": {"name": "r²SCAN, with Bader's analysis of the density", "program": "our DFT code", "known_error": "In our tests on over 100 crystals, our DFT code's and VASP's mean charges of an element differed by 0.01 e in the median, and by about 0.3 e at most, in perchlorates, where our DFT code's match a calculation with all the electrons."}, "notes": ["Sites are numbered by element in the order of the structure's list, and are given only where an element's atoms differ by 0.05 e or more.", "A Bader charge is not an oxidation state: in a salt it's usually smaller, and in an alloy it also counts how the atoms share the space.", "Our own script averages the atoms' charges, and gives any maximum of the density on a bond between two like atoms of a non-metal or metalloid to those atoms.", "Electrons between the atoms, as in an electride, count as an atom's unless the density has a maximum there.", "The values leave out spin–orbit coupling."], "values": {"mean_charges_e": {"Ag": -0.35, "Au": -0.9, "Zn": 0.26}, "charges_of_unlike_sites_e": {"Zn1": 0.11, "Zn2": 0.31, "Zn3": 0.3, "Zn4": 0.3, "Zn5": 0.22, "Zn6": 0.29}, "mean_basin_volumes_Å3": {"Ag": 17.7, "Au": 20.8, "Zn": 13.0}}, "structure": {"cell": {"a": 3.896, "c": 19.517}, "sites": [["Ag", "1a", 0, 0, 0], ["Au", "2g", 0, 0, 0.1986], ["Au", "2g", 0, 0, 0.4004], ["Zn", "1c", 0.5, 0.5, 0], ["Zn", "2e", 0, 0.5, 0.5], ["Zn", "2h", 0.5, 0.5, 0.2016], ["Zn", "2h", 0.5, 0.5, 0.3993], ["Zn", "4i", 0, 0.5, 0.1002], ["Zn", "4i", 0, 0.5, 0.2998]], "relaxed_in": "r²SCAN", "starting_structure": "a calculated one from the Alexandria database"}, "ground_state": {"method": "r²SCAN", "program": "our DFT code", "energy_above_hull_meV_per_atom": 51, "magnetic_order": "none"}, "run_times": {"this_property": ["Our DFT code, r²SCAN single point with Bader charges (20 atoms, 864 k-points): 54 s on 16 vCPUs (Intel Xeon)."]}}